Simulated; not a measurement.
{"formula": "Y3Zn11", "space_group": "Immm", "property": "orbital make-up of the electronic states", "method": {"name": "r²SCAN, with Löwdin's projections of the states", "program": "our DFT code", "known_error": "In our tests on 61 crystals, our DFT code and VASP agreed within 0.05 eV on a centre and 1 point on a share nine times in ten, but another choice of orbitals often changes a share by 10 to 60% of itself, and typically moves a centre by 0.1 eV, or by 0.3 for an early metal's d and 0.7 for a metal's p."}, "notes": ["Our DFT code projects the states on free atoms' orbitals, made orthogonal by Löwdin's method, and our own script averages over energy, so counts and shares are approximate.", "A shell's centre is the mean energy of the middle 80% of its filled states, over all its element's atoms, and its marks are the means around their 10% and 90% points. Its count includes its share of the bonds, so a formally empty shell has one too.", "In our tests against measurement (in arXiv:1505.05245 and arXiv:2007.11150), r²SCAN put the d states of Zn and Cd 1.6 to 3.2 eV too high.", "Energies are from the Fermi level, and states are counted down to −17 eV. A shell may have gaps between its marks, so its centre is a mean and needn't be a level. Weight in a distant band can pull a mark far out, and the centre too.", "Densities of states are of both spins, and are converged to about 5%, except beside narrow peaks and in dips. Those at the Fermi level are averaged over about 0.1 eV, so beside a steep edge they take in its tail.", "The d shell of Y is wide enough to take in part of the neighbours' states, so its weight in the filled states and at the Fermi level can be too high."], "caution": "Some of these results are doubtful; see the notes after them.", "structure": {"cell": {"a": 4.328, "b": 8.809, "c": 12.791}, "sites": [["Y", "2a", 0, 0, 0], ["Y", "4i", 0, 0, 0.2936], ["Zn", "2d", 0.5, 0, 0.5], ["Zn", "4h", 0, 0.1831, 0.5], ["Zn", "8l", 0, 0.2816, 0.1388], ["Zn", "8l", 0, 0.3598, 0.3428]], "relaxed_in": "r²SCAN", "starting_structure": "a calculated one from the Materials Project"}, "values": {"filled_shells": {"Y 4d": {"electrons_per_atom": 2.9, "centre_eV": -2.12, "lower_mark_eV": -6.3, "upper_mark_eV": -0.3}, "Zn 3d": {"electrons_per_atom": 10.0, "centre_eV": -7.5, "lower_mark_eV": -8.0, "upper_mark_eV": -7.0}}, "states_at_the_fermi_level_per_eV_per_atom": 0.41, "mean_states_per_eV_per_atom_in_ranges_from_the_fermi_level": {"−1.5 to 0 eV": 0.46, "−0.3 to 0 eV": 0.46, "0 to 0.3 eV": 0.41, "0 to 1.5 eV": 0.35}, "shares_at_the_fermi_level_percent": {"Y 4d": 55, "Zn 3d": 2, "the rest": 43}, "states_at_the_fermi_level_per_eV_per_atom_of_its_element": {"Y 4d": 1.06, "Zn 3d": 0.01}}, "ground_state": {"method": "r²SCAN", "program": "our DFT code", "energy_above_hull_meV_per_atom": 0, "magnetic_order": "none"}, "notes_on_the_results": {"notes": ["Within 1.5 eV of the Fermi level the density of states, per eV and atom and averaged over about 0.1 eV, is highest (0.55) at −1.10 eV. It stays above half of that from −2.18 to +0.78 eV. Within 1.5 eV of the Fermi level it is lowest (0.27) at +0.85 eV.", "The rest of the states lies in shells that aren't named, such as most elements' outer s, or in no orbital, as between the atoms. At the Fermi level it is so large that the named shells are a poor description. Most metals' empty p shells aren't projected on, so their neighbours' counts and shares take in part of that weight."]}, "run_times": {"this_property": ["Our DFT code, r²SCAN single point with density of states (14 atoms, 9×9×9 k-mesh, 17×17×17 k-mesh for the density of states): 2.2 min on 16 vCPUs (AMD EPYC)."]}}